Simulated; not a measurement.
{"formula": "Cs3Mg2HgF9", "space_group": "P-3m1", "property": "spin–orbit splittings at the band edges", "method": {"name": "r²SCAN with spin–orbit coupling", "program": "dft", "known_error": "In our tests on 11 semiconductors with no atom heavier than tellurium, r²SCAN's split-off energies were typically 5% under the measured ones (in Carrier and Wei, arXiv:cond-mat/0403409), while its gaps are usually too narrow, and its spin splittings have had only one test against measurement (Sakano et al., arXiv:1205.3005)."}, "notes": ["The bands, and so the gap, were made self-consistent with spin–orbit coupling, with no atom moved.", "The crystal has an inversion, which with time reversal keeps every level twofold, so no band's spins are split.", "The remaining notes are on the crystal's structure and ground state.", "The gap of a halide in r²SCAN is typically 25 to 35% too narrow, by our tests."], "values": {"r²SCAN_gap_without_the_coupling_eV": 3.98, "r²SCAN_gap_with_the_coupling_eV": 3.89, "valence_top_at": "A", "conduction_bottom_at": "Γ", "valence_spin_splitting_meV": 0, "valence_spin_splitting_coefficient_α_eV_Å": 0, "conduction_spin_splitting_meV": 0, "conduction_spin_splitting_coefficient_α_eV_Å": 0}, "structure": {"cell": {"a": 6.073, "c": 7.481}, "sites": [["Cs", "1a", 0, 0, 0], ["Cs", "2d", "1/3", "2/3", 0.3375], ["Mg", "2d", "1/3", "2/3", 0.8494], ["Hg", "1b", 0, 0, 0.5], ["F", "3e", 0.5, 0, 0], ["F", "6i", 0.1786, 0.8214, 0.686]], "relaxed_in": "r²SCAN", "starting_structure": "a calculated one from the Alexandria database"}, "ground_state": {"method": "r²SCAN", "program": "dft", "energy_above_hull_meV_per_atom": 16, "magnetic_order": "none"}, "notes_on_the_results": {"notes": ["Without the coupling, neither edge is a threefold level that lies clear of the other bands, so no split-off energy is given."]}, "run_times": {"this_property": ["r²SCAN+SOC single point with band energies (15 atoms, 36 k-points, with a search for the band edges over many further k-points): 17 s on 16 vCPUs (Intel Xeon)."]}}